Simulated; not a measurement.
{"formula": "ZnGa2Se2S2", "space_group": "C2", "property": "Seebeck coefficient against doping and temperature", "of": {"carriers": "holes"}, "method": {"name": "Boltzmann equation at a constant relaxation time, on r²SCAN's bands with spin–orbit coupling", "program": "The DFT code and BoltzTraP2 26.3.1", "known_error": "In our only tests with gaps over 1 eV in r²SCAN, on three oxides and TiCoSb, whose gaps reach 2.2 eV, it fell short of all 14 measured coefficients, typically by a third."}, "notes": ["BoltzTraP2 interpolated the bands from 389 k-points that symmetry leaves distinct, and misses further points near the edges by about 1 meV.", "Each mass is that of one parabolic band with as many holes and the same conductivity or Seebeck coefficient.", "The values without an axis are for grains of all orientations side by side. In so low a symmetry the axes are the conductivity's principal ones, which are found anew at each doping and temperature.", "While one sign of carrier conducts, the coefficient depends on how the relaxation time changes with energy, and not on its length. The second set of values has scattering in proportion to the density of states, which in doped crystals missed measurements by more, nearly always falling short, and sometimes had the wrong sign.", "Doping only moves the Fermi level in the static crystal's bands, which is crude at 10²¹ per cm³. Phonon drag and polarons are left out, and whether the crystal can be so doped or so heated isn't calculated.", "The remaining notes are on the crystal's structure and ground state.", "The gap in r²SCAN is typically 20 to 30% too narrow, by our tests."], "structure": {"cell": {"a": 7.623, "b": 10.638, "c": 5.431, "beta": 134.11}, "sites": [["Zn", "2a", 0, 0, 0], ["Ga", "2a", 0, 0.4975, 0], ["Ga", "2b", 0, 0.7401, 0.5], ["Se", "4c", 0.2324, 0.3619, 0.4951], ["S", "4c", 0.2434, 0.6241, -0.0026]], "relaxed_in": "r²SCAN", "starting_structure": "a calculated one from the Open Quantum Materials Database"}, "values": {"net_doping_per_cm3": [1e+18, 1e+19, 1e+20, 1e+21], "seebeck_coefficient_microvolt_per_K": {"300 K": [495, 303, 149, 78], "600 K": [650, 454, 271, 135], "900 K": [734, 536, 343, 173]}, "seebeck_coefficient_with_scattering_by_density_of_states_microvolt_per_K": {"300 K": [399, 209, 62, 18], "600 K": [525, 329, 149, 47], "900 K": [609, 412, 222, 82]}, "seebeck_coefficient_by_axis_microvolt_per_K": {"best conducting": {"300 K": [491, 299, 144, 77], "600 K": [642, 446, 263, 129], "900 K": [723, 525, 332, 162]}, "second": {"300 K": [505, 313, 158, 72], "600 K": [655, 458, 274, 133], "900 K": [739, 541, 348, 179]}, "third": {"300 K": [504, 316, 182, 100], "600 K": [709, 512, 329, 174], "900 K": [796, 598, 403, 221]}}, "conductivity_over_relaxation_time_1e18_per_ohm_m_s": {"300 K": [0.042, 0.41, 3.5, 26], "600 K": [0.031, 0.31, 2.9, 24], "900 K": [0.026, 0.26, 2.5, 22]}, "conductivity_over_relaxation_time_by_axis_1e18_per_ohm_m_s": {"best conducting": {"300 K": [0.091, 0.89, 7.4, 51], "600 K": [0.065, 0.64, 6.0, 48], "900 K": [0.051, 0.51, 5.0, 42]}, "second": {"300 K": [0.027, 0.26, 2.4, 18], "600 K": [0.021, 0.21, 2.0, 17], "900 K": [0.018, 0.18, 1.8, 16]}, "third": {"300 K": [0.007, 0.068, 0.61, 7.8], "600 K": [0.007, 0.07, 0.71, 8.1], "900 K": [0.0077, 0.078, 0.78, 8.3]}}, "fermi_level_below_the_valence_band_top_eV": {"300 K": [-0.08, -0.02, 0.06, 0.21], "600 K": [-0.24, -0.12, 0.01, 0.18], "900 K": [-0.43, -0.25, -0.07, 0.14]}, "conductivity_mass_in_electron_masses": {"300 K": [0.68, 0.69, 0.81, 1.1], "600 K": [0.91, 0.91, 0.96, 1.2], "900 K": [1.1, 1.1, 1.1, 1.3]}, "seebeck_mass_in_electron_masses": {"300 K": [1.0, 1.0, 1.3, 2.7], "600 K": [1.7, 1.7, 1.9, 2.6], "900 K": [2.2, 2.2, 2.2, 2.5]}, "highest_power_factor_over_relaxation_time_1e10_W_per_m_K2_s": {"300 K": 16, "600 K": 44, "900 K": 66}, "doping_at_that_power_factor_per_cm3": {"300 K": 1e+21, "600 K": 1e+21, "900 K": 1e+21}, "seebeck_coefficient_at_that_power_factor_microvolt_per_K": {"300 K": 78, "600 K": 135, "900 K": 173}, "with_a_coefficient_of_at_least_100_microvolt_per_K": {"highest_power_factor_over_relaxation_time_1e10_W_per_m_K2_s": {"300 K": 12}, "doping_at_that_power_factor_per_cm3": {"300 K": 4e+20}, "seebeck_coefficient_at_that_power_factor_microvolt_per_K": {"300 K": 101}}, "gap_of_these_bands_eV": 2.28}, "ground_state": {"method": "r²SCAN", "program": "dft", "energy_above_hull_meV_per_atom": 6, "magnetic_order": "none"}, "notes_on_the_results": {"notes": ["The bands have a gap of 2.28 eV, against a gap of 2.33 eV without spin–orbit coupling.", "Within 0.3 eV of their top, the valence bands have maxima at Γ (one valley), at Γ (one valley, 0.13 eV lower) and at the zone-boundary point k = (1, 0, −0.5) (one valley, in one spin–orbit branch, 0.26 eV lower). Here k is in the reciprocal axes of the conventional cell. Valleys with a barrier of under 15 meV between them count as one. Where the coupling parts the spins, a valley that is named for a point may lie beside it.", "The highest power factor is sought among the dopings of 10¹⁷ to 10²¹ per cm³ that give the coefficient the carriers' own sign, and leave the Fermi level within 0.5 eV of the gap. At 300, 600 and 900 K it is still rising at one of those limits. At 300 K its coefficient is under 100 μV/K in size, so the carriers' own conduction of heat would leave a poor thermoelectric."]}, "run_times": {"this_property": ["r²SCAN+SOC single point with band energies, 4 runs (7 atoms, 75 k-points): from 11 s (bands at 5 k-points) to 47 s (bands at 210 k-points) on 16 vCPUs, summing to 94 s.", "BoltzTraP2, band interpolation and Boltzmann transport (7 atoms, 14 bands, 389 irreducible k-points): 34 s on 4 vCPUs (AMD EPYC).", "BoltzTraP2, band interpolation and search for valleys (7 atoms, 14 bands, 389 irreducible k-points): 27 s on 4 vCPUs (AMD EPYC).", "Together these used 29 vCPU-minutes."]}}